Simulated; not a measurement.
{"formula": "HfTa2Te6", "space_group": "C2/m", "property": "one free layer's structure and bands, and the energy to peel it off the crystal", "method": {"name": "r²SCAN+rVV10", "program": "dft", "known_error": "Layers with moments or a Hubbard U are all but untested against measurement, and in our tests of r²SCAN+rVV10 on others its exfoliation energies lay within the wide scatter of measurements for three crystals and 35% under the one measurement for a fourth, and of gapless layers only graphene has been compared, whose work function it put 0.3 eV too low."}, "notes": ["The layer's values leave out spin–orbit coupling.", "The free layer keeps the order of spins that it has within the crystal, and no other was tried.", "r²SCAN can give a metal moments that the real one lacks, so the layer's may be false, and so may the bands that it has with them.", "The shortest contact between the crystal's layers is Te–Te.", "The layer was relaxed with about 14 Å of vacuum between its images, keeping its symmetry, and wasn't tested for distortions or unstable vibrations. Its cell is converged to about 0.3% by its stress, with any steps made between relaxations in fixed cells.", "The space group and the ground state are the bulk crystal's, as are the sizes of the errors in the later notes, though their warnings about the method hold for the layer too."], "caution": "Some of these results are doubtful; see the notes after them.", "structure": {"free_layer": {"layer_group_in_its_standard_setting": "c2/m11", "cell": {"a": 3.78, "b": 9.998, "gamma": 100.9}, "columns": ["element", "x", "y", "height_Å", "moment_within_its_sphere_μB"], "atoms": [["Hf", 0.0, 0.0, 0.0, 0.02], ["Ta", 0.6752, 0.3504, -0.006, 0.33], ["Ta", 0.3248, 0.6496, 0.006, 0.33], ["Te", 0.2213, 0.4426, -1.854, -0.01], ["Te", 0.5595, 0.1191, -1.777, 0.0], ["Te", 0.8842, 0.7684, -1.74, -0.01], ["Te", 0.1158, 0.2316, 1.74, -0.01], ["Te", 0.4405, 0.881, 1.777, 0.0], ["Te", 0.7787, 0.5574, 1.854, -0.01]], "relaxed_in": "r²SCAN+rVV10"}, "bulk_crystal": {"cell": {"a": 15.099, "b": 3.779, "c": 9.52, "beta": 110.58}, "sites": [["Hf", "2a", 0, 0, 0], ["Ta", "4i", 0.3232, 0, 0.6475], ["Te", "4i", 0.031, 0, 0.3146], ["Te", "4i", 0.3132, 0, 0.3535], ["Te", "4i", 0.3533, 0, 0.9644]], "relaxed_in": "r²SCAN+rVV10", "starting_structure": "a calculated one from the Alexandria database"}}, "values": {"exfoliation_energy_meV_per_Å2": 23.0, "exfoliation_energy_meV_per_atom": 95, "exfoliation_energy_from_a_better_stacking_meV_per_Å2": 23.9, "layer_band_gap_eV": 0.0, "layer_states_at_fermi_level_per_eV_per_atom": 0.48, "layer_work_function_eV": 4.73, "layer_magnetic_order": "ferromagnetic", "layer_net_moment_μB_per_formula_unit": 1.05, "layer_thickness_between_outermost_nuclei_Å": 3.71, "layer_strain_when_freed_percent": {"least": -0.4, "greatest": 0.0}, "layer_spacing_in_the_crystal_Å": 6.83, "shortest_contact_between_layers_Å": 3.9}, "ground_state": {"method": "r²SCAN+rVV10", "program": "dft", "energy_above_hull_meV_per_atom": 41, "magnetic_order": "ferromagnetic", "kind_of_order_is_decided_in_this_method": false}, "notes_on_the_results": {"notes": ["By an estimate from runs of rigid layers, the crystal would gain 0.9 meV/Å² by sliding its layers to another stacking.", "The remaining notes are on the crystal's structure and ground state.", "The crystal's relaxation moved far from the starting structure.", "The magnetic order is undecided, since the lowest states are too close to rank with confidence. DFT often gives a metal weak moments that the real one lacks, so this one's may not be real."]}, "run_times": {"this_property": ["r²SCAN+rVV10 single point, 15 runs (9 atoms, spin-polarised): from 29 s (90 k-points, cell with vacuum) to 5.9 min (900 k-points) on 16 vCPUs (Intel Xeon), summing to 40 min.", "r²SCAN+rVV10 relaxation in a fixed cell, 5 runs (9 atoms, 90 k-points, spin-polarised, cell with vacuum): from 42 s (4 steps) to 78 s (5 steps) on 16 vCPUs (Intel Xeon), summing to 4.9 min.", "r²SCAN+rVV10 single point with band energies (9 atoms, 90 k-points, bands at 96 k-points, spin-polarised, cell with vacuum): 63 s on 16 vCPUs (Intel Xeon).", "Together these used 12 vCPU-hours."]}}